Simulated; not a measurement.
{"formula": "LaNb3O9", "space_group": "P2_1/m", "property": "shifts of the vibrations at Γ with pressure", "method": {"name": "harmonic modes at Γ, from force constants by perturbation theory in r²SCAN, in cells with 2% less and more volume, with the shape and atoms relaxed", "program": "The DFT code, with our own scripts for the modes and their slopes", "known_error": "In our tests on 14 insulators without moments, half of 62 measured slopes, all under 10 cm⁻¹ per GPa, were met within 0.4, and nine in ten within 1.1."}, "notes": ["A Grüneisen parameter is −d ln ν/d ln V, and a slope is that times the frequency over the bulk modulus, both at zero pressure and 0 K.", "A line whose frequency is imaginary or zero is given no shift.", "In our tests, two codes' Grüneisen parameters differed by up to 0.15 for lines above 170 cm⁻¹, and mostly by up to 0.4 for those from 90 to 150, and none under 90 was compared. For a line near 90 cm⁻¹ that pressure softens fast, they were −5.9 and −4.4.", "Polar modes are taken at their transverse frequencies.", "The cell's angles change too, so the axes' changes needn't add up to the volume's.", "A negative frequency is an imaginary one.", "The remaining notes are on the crystal's structure and ground state.", "In a wide-gap oxide of Ti, V, Nb, Ta, Mo or W, the gap in r²SCAN is typically 0 to 15% below the measured edge of absorption, by our tests."], "caution": "Some of these results are doubtful; see the notes after them.", "values": {"highest_mode_slope_cm-1_per_GPa": null, "highest_mode_gruneisen_parameter": null, "least_gruneisen_parameter_of_modes_from_50_cm-1": null, "modes": [{"frequency_cm-1": -222, "symmetry": "Au", "allowed_in": "infrared", "gruneisen_parameter": null, "slope_cm-1_per_GPa": null, "kinetic_energy_and_motion": "Nb 59%, O 40%; stretches Nb–O"}, {"frequency_cm-1": 52, "symmetry": "Bg", "allowed_in": "Raman", "gruneisen_parameter": null, "slope_cm-1_per_GPa": null, "kinetic_energy_and_motion": "Nb 99%"}, {"frequency_cm-1": 63, "symmetry": "Au", "allowed_in": "infrared", "gruneisen_parameter": null, "slope_cm-1_per_GPa": null, "kinetic_energy_and_motion": "Nb 76%, O 24%"}, {"frequency_cm-1": 75, "symmetry": "Au", "allowed_in": "infrared", "gruneisen_parameter": null, "slope_cm-1_per_GPa": null, "kinetic_energy_and_motion": "Nb 84%"}, {"frequency_cm-1": 83, "symmetry": "Ag", "allowed_in": "Raman", "gruneisen_parameter": null, "slope_cm-1_per_GPa": null, "kinetic_energy_and_motion": "La 91%"}, {"frequency_cm-1": 105, "symmetry": "Au", "allowed_in": "infrared", "gruneisen_parameter": null, "slope_cm-1_per_GPa": null, "kinetic_energy_and_motion": "Nb 83%, O 17%"}, {"frequency_cm-1": 107, "symmetry": "Bu", "allowed_in": "infrared", "gruneisen_parameter": null, "slope_cm-1_per_GPa": null, "kinetic_energy_and_motion": "La 63%, O 24%"}, {"frequency_cm-1": 127, "symmetry": "Ag", "allowed_in": "Raman", "gruneisen_parameter": null, "slope_cm-1_per_GPa": null, "kinetic_energy_and_motion": "La 90%"}, {"frequency_cm-1": 131, "symmetry": "Bu", "allowed_in": "infrared", "gruneisen_parameter": null, "slope_cm-1_per_GPa": null, "kinetic_energy_and_motion": "La 33%, O 33%, Nb 33%"}, {"frequency_cm-1": 131, "symmetry": "Au", "allowed_in": "infrared", "gruneisen_parameter": null, "slope_cm-1_per_GPa": null, "kinetic_energy_and_motion": "La 65%, Nb 22%"}, {"frequency_cm-1": 151, "symmetry": "Bg", "allowed_in": "Raman", "gruneisen_parameter": null, "slope_cm-1_per_GPa": null, "kinetic_energy_and_motion": "La 50%, Nb 28%, O 22%"}, {"frequency_cm-1": 154, "symmetry": "Ag", "allowed_in": "Raman", "gruneisen_parameter": null, "slope_cm-1_per_GPa": null, "kinetic_energy_and_motion": "O 64%, Nb 28%"}, {"frequency_cm-1": 156, "symmetry": "Bu", "allowed_in": "infrared", "gruneisen_parameter": null, "slope_cm-1_per_GPa": null, "kinetic_energy_and_motion": "O 62%, Nb 32%"}, {"frequency_cm-1": 165, "symmetry": "Bu", "allowed_in": "infrared", "gruneisen_parameter": null, "slope_cm-1_per_GPa": null, "kinetic_energy_and_motion": "O 46%, Nb 27%, La 27%"}, {"frequency_cm-1": 177, "symmetry": "Au", "allowed_in": "infrared", "gruneisen_parameter": null, "slope_cm-1_per_GPa": null, "kinetic_energy_and_motion": "O 63%, Nb 37%"}, {"frequency_cm-1": 177, "symmetry": "Ag", "allowed_in": "Raman", "gruneisen_parameter": null, "slope_cm-1_per_GPa": null, "kinetic_energy_and_motion": "O 80%, Nb 19%"}, {"frequency_cm-1": 184, "symmetry": "Bu", "allowed_in": "infrared", "gruneisen_parameter": null, "slope_cm-1_per_GPa": null, "kinetic_energy_and_motion": "O 58%, Nb 39%"}, {"frequency_cm-1": 189, "symmetry": "Bg", "allowed_in": "Raman", "gruneisen_parameter": null, "slope_cm-1_per_GPa": null, "kinetic_energy_and_motion": "Nb 52%, La 33%"}, {"frequency_cm-1": 190, "symmetry": "Bu", "allowed_in": "infrared", "gruneisen_parameter": null, "slope_cm-1_per_GPa": null, "kinetic_energy_and_motion": "O 61%, Nb 31%"}, {"frequency_cm-1": 206, "symmetry": "Ag", "allowed_in": "Raman", "gruneisen_parameter": null, "slope_cm-1_per_GPa": null, "kinetic_energy_and_motion": "O 68%, Nb 29%"}, {"frequency_cm-1": 213, "symmetry": "Bg", "allowed_in": "Raman", "gruneisen_parameter": null, "slope_cm-1_per_GPa": null, "kinetic_energy_and_motion": "O 64%, Nb 24%"}, {"frequency_cm-1": 214, "symmetry": "Ag", "allowed_in": "Raman", "gruneisen_parameter": null, "slope_cm-1_per_GPa": null, "kinetic_energy_and_motion": "O 65%, Nb 33%"}, {"frequency_cm-1": 217, "symmetry": "Au", "allowed_in": "infrared", "gruneisen_parameter": null, "slope_cm-1_per_GPa": null, "kinetic_energy_and_motion": "O 67%, Nb 33%"}, {"frequency_cm-1": 221, "symmetry": "Bu", "allowed_in": "infrared", "gruneisen_parameter": null, "slope_cm-1_per_GPa": null, "kinetic_energy_and_motion": "O 92%"}, {"frequency_cm-1": 237, "symmetry": "Au", "allowed_in": "infrared", "gruneisen_parameter": null, "slope_cm-1_per_GPa": null, "kinetic_energy_and_motion": "O 65%, Nb 33%"}, {"frequency_cm-1": 240, "symmetry": "Bu", "allowed_in": "infrared", "gruneisen_parameter": null, "slope_cm-1_per_GPa": null, "kinetic_energy_and_motion": "O 92%"}, {"frequency_cm-1": 263, "symmetry": "Bg", "allowed_in": "Raman", "gruneisen_parameter": null, "slope_cm-1_per_GPa": null, "kinetic_energy_and_motion": "O 84%, Nb 16%"}, {"frequency_cm-1": 267, "symmetry": "Ag", "allowed_in": "Raman", "gruneisen_parameter": null, "slope_cm-1_per_GPa": null, "kinetic_energy_and_motion": "O 73%, Nb 24%"}, {"frequency_cm-1": 269, "symmetry": "Bu", "allowed_in": "infrared", "gruneisen_parameter": null, "slope_cm-1_per_GPa": null, "kinetic_energy_and_motion": "Nb 56%, O 43%"}, {"frequency_cm-1": 274, "symmetry": "Bg", "allowed_in": "Raman", "gruneisen_parameter": null, "slope_cm-1_per_GPa": null, "kinetic_energy_and_motion": "O 66%, Nb 31%"}, {"frequency_cm-1": 275, "symmetry": "Ag", "allowed_in": "Raman", "gruneisen_parameter": null, "slope_cm-1_per_GPa": null, "kinetic_energy_and_motion": "O 76%, Nb 23%"}, {"frequency_cm-1": 293, "symmetry": "Au", "allowed_in": "infrared", "gruneisen_parameter": null, "slope_cm-1_per_GPa": null, "kinetic_energy_and_motion": "O 92%"}, {"frequency_cm-1": 296, "symmetry": "Ag", "allowed_in": "Raman", "gruneisen_parameter": null, "slope_cm-1_per_GPa": null, "kinetic_energy_and_motion": "O 98%"}, {"frequency_cm-1": 309, "symmetry": "Bu", "allowed_in": "infrared", "gruneisen_parameter": null, "slope_cm-1_per_GPa": null, "kinetic_energy_and_motion": "O 93%"}, {"frequency_cm-1": 316, "symmetry": "Bu", "allowed_in": "infrared", "gruneisen_parameter": null, "slope_cm-1_per_GPa": null, "kinetic_energy_and_motion": "O 84%, Nb 15%"}, {"frequency_cm-1": 322, "symmetry": "Au", "allowed_in": "infrared", "gruneisen_parameter": null, "slope_cm-1_per_GPa": null, "kinetic_energy_and_motion": "O 77%, Nb 23%"}, {"frequency_cm-1": 334, "symmetry": "Ag", "allowed_in": "Raman", "gruneisen_parameter": null, "slope_cm-1_per_GPa": null, "kinetic_energy_and_motion": "O 88%"}, {"frequency_cm-1": 336, "symmetry": "Bu", "allowed_in": "infrared", "gruneisen_parameter": null, "slope_cm-1_per_GPa": null, "kinetic_energy_and_motion": "O 80%, Nb 19%"}, {"frequency_cm-1": 341, "symmetry": "Bg", "allowed_in": "Raman", "gruneisen_parameter": null, "slope_cm-1_per_GPa": null, "kinetic_energy_and_motion": "O 87%"}, {"frequency_cm-1": 351, "symmetry": "Bu", "allowed_in": "infrared", "gruneisen_parameter": null, "slope_cm-1_per_GPa": null, "kinetic_energy_and_motion": "O 70%, Nb 29%"}, {"frequency_cm-1": 351, "symmetry": "Ag", "allowed_in": "Raman", "gruneisen_parameter": null, "slope_cm-1_per_GPa": null, "kinetic_energy_and_motion": "O 81%, Nb 19%"}, {"frequency_cm-1": 353, "symmetry": "Au", "allowed_in": "infrared", "gruneisen_parameter": null, "slope_cm-1_per_GPa": null, "kinetic_energy_and_motion": "O 61%, Nb 39%; stretches Nb–O"}, {"frequency_cm-1": 356, "symmetry": "Au", "allowed_in": "infrared", "gruneisen_parameter": null, "slope_cm-1_per_GPa": null, "kinetic_energy_and_motion": "O 82%, Nb 18%"}, {"frequency_cm-1": 358, "symmetry": "Bg", "allowed_in": "Raman", "gruneisen_parameter": null, "slope_cm-1_per_GPa": null, "kinetic_energy_and_motion": "O 84%, Nb 16%"}, {"frequency_cm-1": 374, "symmetry": "Bu", "allowed_in": "infrared", "gruneisen_parameter": null, "slope_cm-1_per_GPa": null, "kinetic_energy_and_motion": "O 69%, Nb 30%"}, {"frequency_cm-1": 379, "symmetry": "Ag", "allowed_in": "Raman", "gruneisen_parameter": null, "slope_cm-1_per_GPa": null, "kinetic_energy_and_motion": "O 62%, Nb 38%"}, {"frequency_cm-1": 383, "symmetry": "Ag", "allowed_in": "Raman", "gruneisen_parameter": null, "slope_cm-1_per_GPa": null, "kinetic_energy_and_motion": "O 84%, Nb 16%"}, {"frequency_cm-1": 397, "symmetry": "Ag", "allowed_in": "Raman", "gruneisen_parameter": null, "slope_cm-1_per_GPa": null, "kinetic_energy_and_motion": "O 89%"}, {"frequency_cm-1": 398, "symmetry": "Bg", "allowed_in": "Raman", "gruneisen_parameter": null, "slope_cm-1_per_GPa": null, "kinetic_energy_and_motion": "O 94%"}, {"frequency_cm-1": 400, "symmetry": "Au", "allowed_in": "infrared", "gruneisen_parameter": null, "slope_cm-1_per_GPa": null, "kinetic_energy_and_motion": "O 98%; stretches Nb–O"}, {"frequency_cm-1": 410, "symmetry": "Bu", "allowed_in": "infrared", "gruneisen_parameter": null, "slope_cm-1_per_GPa": null, "kinetic_energy_and_motion": "O 71%, Nb 28%"}, {"frequency_cm-1": 423, "symmetry": "Bg", "allowed_in": "Raman", "gruneisen_parameter": null, "slope_cm-1_per_GPa": null, "kinetic_energy_and_motion": "O 98%"}, {"frequency_cm-1": 434, "symmetry": "Bu", "allowed_in": "infrared", "gruneisen_parameter": null, "slope_cm-1_per_GPa": null, "kinetic_energy_and_motion": "O 78%, Nb 22%"}, {"frequency_cm-1": 436, "symmetry": "Ag", "allowed_in": "Raman", "gruneisen_parameter": null, "slope_cm-1_per_GPa": null, "kinetic_energy_and_motion": "O 91%"}, {"frequency_cm-1": 451, "symmetry": "Ag", "allowed_in": "Raman", "gruneisen_parameter": null, "slope_cm-1_per_GPa": null, "kinetic_energy_and_motion": "O 98%"}, {"frequency_cm-1": 463, "symmetry": "Au", "allowed_in": "infrared", "gruneisen_parameter": null, "slope_cm-1_per_GPa": null, "kinetic_energy_and_motion": "O 79%, Nb 21%; stretches Nb–O"}, {"frequency_cm-1": 463, "symmetry": "Bu", "allowed_in": "infrared", "gruneisen_parameter": null, "slope_cm-1_per_GPa": null, "kinetic_energy_and_motion": "O 59%, Nb 40%"}, {"frequency_cm-1": 466, "symmetry": "Ag", "allowed_in": "Raman", "gruneisen_parameter": null, "slope_cm-1_per_GPa": null, "kinetic_energy_and_motion": "O 92%"}, {"frequency_cm-1": 471, "symmetry": "Bu", "allowed_in": "infrared", "gruneisen_parameter": null, "slope_cm-1_per_GPa": null, "kinetic_energy_and_motion": "O 71%, Nb 28%"}, {"frequency_cm-1": 489, "symmetry": "Bg", "allowed_in": "Raman", "gruneisen_parameter": null, "slope_cm-1_per_GPa": null, "kinetic_energy_and_motion": "O 100%; stretches Nb–O"}, {"frequency_cm-1": 522, "symmetry": "Au", "allowed_in": "infrared", "gruneisen_parameter": null, "slope_cm-1_per_GPa": null, "kinetic_energy_and_motion": "O 98%; stretches Nb–O"}, {"frequency_cm-1": 531, "symmetry": "Au", "allowed_in": "infrared", "gruneisen_parameter": null, "slope_cm-1_per_GPa": null, "kinetic_energy_and_motion": "O 100%; stretches Nb–O"}, {"frequency_cm-1": 535, "symmetry": "Bg", "allowed_in": "Raman", "gruneisen_parameter": null, "slope_cm-1_per_GPa": null, "kinetic_energy_and_motion": "O 99%; stretches Nb–O"}, {"frequency_cm-1": 549, "symmetry": "Bu", "allowed_in": "infrared", "gruneisen_parameter": null, "slope_cm-1_per_GPa": null, "kinetic_energy_and_motion": "O 80%, Nb 20%"}, {"frequency_cm-1": 557, "symmetry": "Bg", "allowed_in": "Raman", "gruneisen_parameter": null, "slope_cm-1_per_GPa": null, "kinetic_energy_and_motion": "O 98%; stretches Nb–O"}, {"frequency_cm-1": 593, "symmetry": "Bu", "allowed_in": "infrared", "gruneisen_parameter": null, "slope_cm-1_per_GPa": null, "kinetic_energy_and_motion": "O 85%; stretches Nb–O"}, {"frequency_cm-1": 599, "symmetry": "Ag", "allowed_in": "Raman", "gruneisen_parameter": null, "slope_cm-1_per_GPa": null, "kinetic_energy_and_motion": "O 96%; stretches Nb–O"}, {"frequency_cm-1": 629, "symmetry": "Au", "allowed_in": "infrared", "gruneisen_parameter": null, "slope_cm-1_per_GPa": null, "kinetic_energy_and_motion": "O 86%; stretches Nb–O"}, {"frequency_cm-1": 631, "symmetry": "Bg", "allowed_in": "Raman", "gruneisen_parameter": null, "slope_cm-1_per_GPa": null, "kinetic_energy_and_motion": "O 92%; stretches Nb–O"}, {"frequency_cm-1": 633, "symmetry": "Ag", "allowed_in": "Raman", "gruneisen_parameter": null, "slope_cm-1_per_GPa": null, "kinetic_energy_and_motion": "O 95%; stretches Nb–O"}, {"frequency_cm-1": 793, "symmetry": "Bu", "allowed_in": "infrared", "gruneisen_parameter": null, "slope_cm-1_per_GPa": null, "kinetic_energy_and_motion": "O 97%; stretches Nb–O"}, {"frequency_cm-1": 836, "symmetry": "Bg", "allowed_in": "Raman", "gruneisen_parameter": null, "slope_cm-1_per_GPa": null, "kinetic_energy_and_motion": "O 100%; stretches Nb–O"}, {"frequency_cm-1": 845, "symmetry": "Au", "allowed_in": "infrared", "gruneisen_parameter": null, "slope_cm-1_per_GPa": null, "kinetic_energy_and_motion": "O 99%; stretches Nb–O"}, {"frequency_cm-1": 910, "symmetry": "Ag", "allowed_in": "Raman", "gruneisen_parameter": null, "slope_cm-1_per_GPa": null, "kinetic_energy_and_motion": "O 94%; stretches Nb–O"}, {"frequency_cm-1": 927, "symmetry": "Bg", "allowed_in": "Raman", "gruneisen_parameter": null, "slope_cm-1_per_GPa": null, "kinetic_energy_and_motion": "O 98%; stretches Nb–O"}], "bulk_modulus_GPa": 134, "percent_change_of_axes_for_1_percent_of_volume": {"a": 0.27, "b": 0.29, "c": 0.44}}, "structure": {"cell": {"a": 5.479, "b": 7.592, "c": 8.216, "beta": 91.99}, "sites": [["La", "2e", 0.033, 0.25, 0.4358], ["Nb", "2a", 0, 0, 0], ["Nb", "4f", 0.4774, 0.0079, 0.7014], ["O", "2e", 0.08, 0.25, 0.9868], ["O", "2e", 0.3599, 0.25, 0.6636], ["O", "2e", 0.4487, 0.25, 0.3105], ["O", "4f", 0.157, 0.5511, 0.7879], ["O", "4f", 0.2692, 0.5357, 0.4658], ["O", "4f", 0.3156, 0.5468, 0.1219]], "relaxed_in": "r²SCAN", "starting_structure": "a calculated one from the Alexandria database"}, "ground_state": {"method": "r²SCAN", "program": "dft", "energy_above_hull_meV_per_atom": 0, "magnetic_order": "none"}, "notes_on_the_results": {"notes": ["An imaginary frequency means that in r²SCAN the crystal would distort along that vibration. Moving the atoms along the vibration at 222i cm⁻¹ would lower the space group to P2_1.", "No shift counts as a value, since the structure is unstable as calculated.", "Its harmonic spectrum, by frozen waves, has a mode of 222i cm⁻¹ at Γ, so the crystal may distort at 0 K, and all of this is for the undistorted structure."]}, "run_times": {"this_property": ["r²SCAN relaxation in a fixed cell, 7 runs (26 atoms, 112 k-points): from 24 s (3 steps) to 46 s (5 steps) on 16 vCPUs, summing to 4.1 min.", "r²SCAN DFPT Γ-point phonons with their ground state, 3 runs (26 atoms, 24 k-points): 47 to 55 s each on 16 vCPUs (AMD EPYC), summing to 2.5 min.", "Together these used 1.8 vCPU-hours."]}}